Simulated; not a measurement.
{"formula": "ZrSi2O6", "space_group": "C2/c", "property": "Seebeck coefficient against doping and temperature", "of": {"carriers": "holes"}, "method": {"name": "Boltzmann equation at a constant relaxation time, on HSE06's bands with spin–orbit coupling, as our own script fitted them to its levels and r²SCAN's", "program": "The DFT code and BoltzTraP2 26.3.1", "known_error": "In our only tests with gaps over 1 eV in r²SCAN, on three oxides and TiCoSb, whose gaps reach 2.2 eV, it fell short of all 14 measured coefficients, typically by a third."}, "notes": ["BoltzTraP2 interpolated the bands from 223 k-points that symmetry leaves distinct, and misses further points near the edges by about 1 meV.", "Each mass is that of one parabolic band with as many holes and the same conductivity or Seebeck coefficient.", "While one sign of carrier conducts, the coefficient depends on how the relaxation time changes with energy, and not on its length. The second set of values has scattering in proportion to the density of states, which in doped crystals missed measurements by more, nearly always falling short, and sometimes had the wrong sign.", "Doping only moves the Fermi level in the static crystal's bands, which is crude at 10²¹ per cm³. Phonon drag and polarons are left out, and whether the crystal can be so doped or so heated isn't calculated.", "The remaining notes are on the crystal's structure and ground state.", "The gap in r²SCAN is typically 20 to 30% too narrow, by our tests."], "caution": "Some of these results are doubtful; see the notes after them.", "values": {"net_doping_per_cm3": [1e+18, 1e+19, 1e+20, 1e+21], "seebeck_coefficient_microvolt_per_K": {"300 K": [722, 523, 326, 145], "600 K": [799, 601, 403, 208], "900 K": [833, 634, 436, 238]}, "seebeck_coefficient_with_scattering_by_density_of_states_microvolt_per_K": {"300 K": [674, 476, 279, 100], "600 K": [764, 566, 368, 180], "900 K": [809, 611, 413, 218]}, "seebeck_coefficient_by_axis_microvolt_per_K": {"best conducting": {"300 K": [737, 538, 342, 159], "600 K": [807, 609, 411, 214], "900 K": [832, 634, 436, 236]}, "second": {"300 K": [691, 493, 295, 108], "600 K": [768, 569, 371, 179], "900 K": [815, 617, 419, 224]}, "third": {"300 K": [742, 544, 349, 184], "600 K": [866, 667, 470, 278], "900 K": [912, 714, 516, 318]}}, "conductivity_over_relaxation_time_1e18_per_ohm_m_s": {"300 K": [0.0074, 0.074, 0.73, 6.4], "600 K": [0.0056, 0.056, 0.55, 5.2], "900 K": [0.0046, 0.046, 0.45, 4.3]}, "conductivity_over_relaxation_time_by_axis_1e18_per_ohm_m_s": {"best conducting": {"300 K": [0.014, 0.14, 1.4, 13], "600 K": [0.012, 0.12, 1.2, 11], "900 K": [0.0098, 0.098, 0.97, 9.3]}, "second": {"300 K": [0.0076, 0.075, 0.73, 5.4], "600 K": [0.0043, 0.043, 0.43, 3.7], "900 K": [0.0031, 0.031, 0.31, 2.8]}, "third": {"300 K": [0.0006, 0.006, 0.059, 0.55], "600 K": [0.00065, 0.0065, 0.065, 0.67], "900 K": [0.00075, 0.0075, 0.075, 0.77]}}, "fermi_level_below_the_valence_band_top_eV": {"300 K": [-0.16, -0.1, -0.04, 0.04], "600 K": [-0.38, -0.26, -0.14, -0.01], "900 K": [-0.61, -0.43, -0.25, -0.06]}, "conductivity_mass_in_electron_masses": {"300 K": [3.8, 3.8, 3.8, 4.4], "600 K": [5.0, 5.0, 5.1, 5.4], "900 K": [6.2, 6.2, 6.2, 6.5]}, "seebeck_mass_in_electron_masses": {"300 K": [5.8, 5.8, 5.8, 5.8], "600 K": [5.3, 5.3, 5.3, 5.2], "900 K": [4.6, 4.6, 4.6, 4.4]}, "highest_power_factor_over_relaxation_time_1e10_W_per_m_K2_s": {"300 K": 14, "600 K": 23, "900 K": 25}, "doping_at_that_power_factor_per_cm3": {"300 K": 8e+20, "600 K": 1e+21, "900 K": 1e+21}, "seebeck_coefficient_at_that_power_factor_microvolt_per_K": {"300 K": 161, "600 K": 208, "900 K": 238}, "gap_of_these_bands_eV": 6.79}, "structure": {"cell": {"a": 9.901, "b": 9.202, "c": 5.373, "beta": 109.2}, "sites": [["Zr", "4e", 0, 0.1175, 0.25], ["Si", "8f", 0.2011, 0.4208, 0.2432], ["O", "8f", 0.1228, 0.0643, 0.6418], ["O", "8f", 0.1447, 0.2553, 0.2124], ["O", "8f", 0.1442, 0.4998, 0.9595]], "relaxed_in": "r²SCAN", "starting_structure": "a calculated one from the Alexandria database"}, "ground_state": {"method": "r²SCAN", "program": "dft", "energy_above_hull_meV_per_atom": 58, "magnetic_order": "none"}, "notes_on_the_results": {"notes": ["The bands are r²SCAN's, corrected by a fit to HSE06's own levels at 39 k-points. Near the edges the fit misses a point that is left out of it by about 2 meV, on average.", "The bands have a gap of 6.79 eV, against a gap of 5.59 eV in r²SCAN with spin–orbit coupling.", "Within 0.3 eV of their top, the valence bands have maxima at Γ (one valley) and at a point near k = (0.02, 0.28, 0) (2 valleys, 0.08 eV lower). Here k is in the reciprocal axes of the conventional cell. Valleys with a barrier of under 15 meV between them count as one.", "The values without an axis are for grains of all orientations side by side. In so low a symmetry the axes are the conductivity's principal ones, which are found anew at each doping and temperature. It can conduct under 5% as well along the third as it does at best, so the coefficient there is of little use.", "The highest power factor is sought among the dopings of 10¹⁷ to 10²¹ per cm³ that give the coefficient the carriers' own sign, and leave the Fermi level within 0.5 eV of the gap. At 600 and 900 K it is still rising at one of those limits."]}, "run_times": {"this_property": ["r²SCAN+SOC single point with band energies, 5 runs (18 atoms, 45 k-points): from 11 s (bands at 8 k-points) to 31 s (bands at 87 k-points) on 16 vCPUs (AMD EPYC), summing to 1.9 min.", "Gaussian-process model of a hybrid's correction to the bands, 3 runs: 2 to 3 s each on 4 vCPUs (AMD EPYC), summing to 8 s.", "HSE06+SOC single point with band energies, 2 runs (18 atoms, 18 k-points, light settings): 69 s (bands at 13 k-points) and 87 s (bands at 18 k-points) on 16 vCPUs (AMD EPYC).", "BoltzTraP2, band interpolation and Boltzmann transport (18 atoms, 17 bands, 223 irreducible k-points): 6 s on 4 vCPUs (AMD EPYC).", "BoltzTraP2, band interpolation and search for valleys (18 atoms, 17 bands, 223 irreducible k-points): 3 s on 4 vCPUs (AMD EPYC).", "Together these used 73 vCPU-minutes."]}}